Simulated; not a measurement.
{"formula": "BiPt2Te3", "space_group": "P-3m1", "property": "orbital make-up of the electronic states", "method": {"name": "r²SCAN+rVV10, with Löwdin's projections of the states", "program": "our DFT code", "known_error": "In our tests on 61 crystals, our DFT code and VASP agreed within 0.05 eV on a centre and 1 point on a share nine times in ten, but another choice of orbitals often changes a share by 10 to 60% of itself, and typically moves a centre by 0.1 eV, or by 0.3 for an early metal's d and 0.7 for a metal's p."}, "notes": ["Our DFT code projects the states on free atoms' orbitals, made orthogonal by Löwdin's method, and our own script averages over energy, so counts and shares are approximate.", "A shell's centre is the mean energy of the middle 80% of its filled states, over all its element's atoms, and its marks are the means around their 10% and 90% points. Its count includes its share of the bonds, so a formally empty shell has one too.", "Energies are from the Fermi level, and states are counted down to −12 eV, or −17 for Bi 6s, Bi 6p, Te 5s and Te 5p. A shell may have gaps between its marks, so its centre is a mean and needn't be a level. Weight in a distant band can pull a mark far out, and the centre too.", "Densities of states are of both spins, and are converged to about 5%, except beside narrow peaks and in dips. Those at the Fermi level are averaged over about 0.1 eV, so beside a steep edge they take in its tail.", "The rest of the states lies in shells that aren't named, such as most elements' outer s, or in no orbital, as between the atoms. Most metals' empty p shells aren't projected on, so their neighbours' counts and shares take in part of that weight.", "These states are calculated without spin–orbit coupling, which would split Bi 6p, Pt 5d and Te 5p."], "structure": {"cell": {"a": 8.132, "c": 5.318}, "sites": [["Bi", "2d", "1/3", "2/3", 0.2927], ["Pt", "1a", 0, 0, 0], ["Pt", "3e", 0.5, 0, 0], ["Te", "6i", 0.1708, 0.8292, 0.7532]], "relaxed_in": "r²SCAN+rVV10", "starting_structure": "a calculated one from the Alexandria database"}, "values": {"filled_shells": {"Bi 6s": {"electrons_per_atom": 1.9, "centre_eV": -10.95, "lower_mark_eV": -12.5, "upper_mark_eV": -5.5}, "Bi 6p": {"electrons_per_atom": 3.1, "centre_eV": -3.08, "lower_mark_eV": -7.1, "upper_mark_eV": -0.3}, "Pt 5d": {"electrons_per_atom": 8.9, "centre_eV": -4.0, "lower_mark_eV": -5.8, "upper_mark_eV": -2.3}, "Te 5s": {"electrons_per_atom": 1.9, "centre_eV": -11.99, "lower_mark_eV": -13.3, "upper_mark_eV": -6.7}, "Te 5p": {"electrons_per_atom": 4.1, "centre_eV": -3.85, "lower_mark_eV": -6.4, "upper_mark_eV": -1.2}}, "states_at_the_fermi_level_per_eV_per_atom": 0.4, "mean_states_per_eV_per_atom_in_ranges_from_the_fermi_level": {"−1.5 to 0 eV": 0.39, "−0.3 to 0 eV": 0.46, "0 to 0.3 eV": 0.34, "0 to 1.5 eV": 0.45}, "shares_at_the_fermi_level_percent": {"Te 5p": 38, "Bi 6p": 35, "Pt 5d": 16, "Te 5s": 4, "Bi 6s": 1, "the rest": 6}, "states_at_the_fermi_level_per_eV_per_atom_of_its_element": {"Bi 6s": 0.024, "Bi 6p": 0.85, "Pt 5d": 0.2, "Te 5s": 0.029, "Te 5p": 0.31}}, "ground_state": {"method": "r²SCAN+rVV10", "program": "our DFT code", "energy_above_hull_meV_per_atom": 4, "magnetic_order": "none"}, "notes_on_the_results": {"notes": ["Within 1.5 eV of the Fermi level the density of states, per eV and atom and averaged over about 0.1 eV, is highest (0.84) at the lower end of that range. Within 1.5 eV of the Fermi level it is lowest (0.11) at −0.90 eV."]}, "run_times": {"this_property": ["Our DFT code, r²SCAN+rVV10 single point with density of states (12 atoms, 175 k-points, 1,300-point k-mesh for the density of states): 32 s on 16 vCPUs (AMD EPYC)."]}}